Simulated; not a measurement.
{"formula": "Ba6Au3In", "space_group": "P2_1/m", "property": "plasma frequency and Fermi velocity", "method": {"name": "r²SCAN", "program": "The DFT code and BoltzTraP2 26.3.1", "known_error": "In our tests on 28 metals, its plasma frequencies missed the measured ones by 13% in the median and were mostly too high, most of all in the magnets Fe and FeSn, at 1.7 and 2.6 times the measured."}, "notes": ["BoltzTraP2 interpolated the bands from 3668 irreducible k-points. The sums over the Fermi surface are at 300 K, without spin–orbit coupling. The plasma frequency is Drude's, unscreened. All electrons are taken to have one mean free path λ, which isn't calculated. Correlations that make electrons heavier are left out."], "values": {"plasma_frequency_eV": 1.63, "rms_fermi_velocity_1e5_m_per_s": 2.41, "resistivity_times_mean_free_path_1e-16_ohm_m2": 50.1, "lowest_plasma_frequency_eV": 1.27, "highest_plasma_frequency_eV": 1.94, "resistivity_times_mean_free_path_along_best_axis_1e-16_ohm_m2": 38.8, "resistivity_times_mean_free_path_along_worst_axis_1e-16_ohm_m2": 74.2}, "structure": {"cell": {"a": 13.648, "b": 4.753, "c": 14.086, "beta": 108.67}, "sites": [["Ba", "2e", 0.0254, 0.25, 0.3881], ["Ba", "2e", 0.1079, 0.25, 0.9453], ["Ba", "2e", 0.3746, 0.25, 0.5338], ["Ba", "2e", 0.5758, 0.25, 0.9075], ["Ba", "2e", 0.7043, 0.25, 0.2452], ["Ba", "2e", 0.7741, 0.25, 0.7342], ["Au", "2e", 0.0554, 0.25, 0.1637], ["Au", "2e", 0.3401, 0.25, 0.9209], ["Au", "2e", 0.8163, 0.25, 0.4991], ["In", "2e", 0.4479, 0.25, 0.2961]], "relaxed_in": "r²SCAN", "starting_structure": "a calculated one from the Alexandria database"}, "ground_state": {"method": "r²SCAN", "program": "dft", "energy_above_hull_meV_per_atom": 39, "magnetic_order": "none"}, "notes_on_the_results": {"notes": ["The plasma frequency is 1.94 eV along b, 1.60 at 3° from a and 1.27 at 3° from the normal to the ab plane, with a root mean square of 1.63. On their own k-mesh, these sums have 0.75 states per eV and atom at the Fermi level.", "The resistivity times λ is 38.8 × 10⁻¹⁶ Ω m² along b, 48.6 at 3° from a and 74.2 at 3° from the normal to the ab plane, with a harmonic mean of 50.1."]}, "run_times": {"this_property": ["r²SCAN single point with band energies, 14 runs (20 atoms, 56 k-points): from 43 s (bands at 72 k-points) to 13 min (bands at 1,222 k-points) on 16 vCPUs, summing to 62 min.", "BoltzTraP2, band interpolation and Boltzmann transport, 5 runs (20 atoms, 11 bands): from 2 s (30 irreducible k-points) to 10 s (1,340 irreducible k-points) on 4 vCPUs (AMD EPYC), summing to 20 s.", "BoltzTraP2, band interpolation and Boltzmann transport (20 atoms, 11 bands, 3,668 irreducible k-points): 33 s on 32 vCPUs (AMD EPYC).", "Together these used 17 vCPU-hours."]}}